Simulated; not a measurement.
{"formula": "Ca5Pd6Sn6", "space_group": "Im-3m", "property": "Mössbauer parameters", "of": {"nucleus": "119Sn"}, "method": {"name": "r²SCAN", "program": "dft", "known_error": "In our tests its isomer shifts missed 27 measured ones by 0.12 mm/s on average, and its splittings were typically a quarter off, and too large for tin(II)."}, "notes": ["The parameters are for atoms at rest. Velocities are for the γ ray of 23.87 keV. The splitting has the sign of eQVzz, for the excited level's tabulated quadrupole moment Q of −132 mb (Stone, IAEA, INDC(NDS)-0833, 2021).", "The isomer shift is against CaSnO₃ or SnO₂, from the density at the nucleus by a straight line that is fitted to the measured shifts of 27 sites. How well it ranks similar crystals hasn't been tested.", "Spin–orbit coupling is left out, which can move the gradients at and beside Sn. In our tests it moved some heavy elements' by next to nothing, and Bi's in Bi₂Se₃ by over half."], "values": {"sites": {"Sn": {"isomer_shift_mm_per_s": 1.85, "quadrupole_splitting_mm_per_s": 0.08, "Vzz_1e21_V_per_m2": -0.91, "asymmetry": 0, "Vzz_axis": "along ⟨100⟩ (towards a neighbouring Sn)"}}}, "structure": {"cell": {"a": 9.199}, "sites": [["Ca", "2a", 0, 0, 0], ["Ca", "8c", 0.25, 0.25, 0.25], ["Pd", "12d", 0.25, 0, 0.5], ["Sn", "12e", 0.3403, 0, 0]], "relaxed_in": "r²SCAN", "starting_structure": "a guess, made by putting other elements into another crystal's structure, and relaxing or resizing it with learned potentials"}, "ground_state": {"method": "r²SCAN", "program": "dft", "energy_above_hull_meV_per_atom": 22, "magnetic_order": "none"}, "notes_on_the_results": {"notes": ["By Löwdin's projections, Sn's valence shell holds 1.40 s and 3.06 p electrons, of which the p orbital along the axis of Vzz holds 0.98 electrons, and the two across it 1.04 each on average. These counts move charge from anions to cations, so they compare only between sites with like neighbours, and to about 0.03 electron. In our tests an imbalance of under 0.2 electron followed the gradient poorly. In a few test crystals an s electron was worth about +3.6 mm/s of shift, and a p electron −0.4."]}, "run_times": {"this_property": ["r²SCAN single point with electric field gradients (17 atoms, 8×8×8 k-mesh): 24 s on 16 vCPUs (Intel Xeon).", "r²SCAN single point with electric field gradients (17 atoms, 7×7×7 k-mesh): 39 s on 4 vCPUs (Intel Xeon).", "r²SCAN single point (17 atoms, 7×7×7 k-mesh): 40 s on 4 vCPUs (Intel Xeon).", "Together these used 12 vCPU-minutes."]}}